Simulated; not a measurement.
{"formula": "AgSe", "space_group": "P-1", "property": "relaxed structure and formation energy", "method": {"name": "r²SCAN", "program": "dft", "known_error": "On compounds other than oxides and halides in our tests, it missed measured formation enthalpies by 0.06 eV per atom and volumes by 1.6% on average. Its competing phases and elements may have used any of our builds. Put on one zero, their energies agreed within 0.13 meV per atom in nine of ten, but about one magnetic run in fifty ended in another state."}, "notes": ["The hull is built from a list of measured and predicted phases of these elements, in the same method. Most of those were relaxed by a learned potential and then loosely by DFT, which in a few left the potential's cell as it was.", "In our tests the cohesive energies of 22 transition metals missed by 0.4 eV per atom on average, and a compound carries its elements' errors in proportion.", "A label such as Ag1 counts that element's sites, in the structure's order.", "The formation energy is relative to fcc Ag and trigonal Se.", "r²SCAN puts Cu's and Ag's filled d levels too high, so such a compound's gap is typically 0.6 to 1.1 eV too narrow, and can close."], "caution": "Some of these results are doubtful; see the notes after them.", "structure": {"cell": {"a": 4.363, "b": 5.879, "c": 7.733, "alpha": 98.41, "beta": 88.75, "gamma": 107.86}, "sites": [["Ag", "2i", 0.0339, 0.244, 0.4564], ["Ag", "2i", 0.1813, 0.8921, 0.1848], ["Se", "2i", 0.2824, 0.763, 0.8189], ["Se", "2i", 0.3792, 0.3736, 0.7356]], "relaxed_in": "r²SCAN", "before_relaxation": {"source": "a calculated one from the Alexandria database", "space_group": "P-1", "cell": {"a": 4.439, "b": 5.892, "c": 7.982, "alpha": 97.98, "beta": 90.44, "gamma": 108.42}, "sites": [["Ag", "2i", 0.0336, 0.2461, 0.4545], ["Ag", "2i", 0.2058, 0.9011, 0.1932], ["Se", "2i", 0.2608, 0.7621, 0.8244], ["Se", "2i", 0.3517, 0.368, 0.7382]]}}, "values": {"formation_energy_eV_per_atom": -0.06, "energy_above_hull_meV_per_atom": 51, "cohesive_energy_eV_per_atom": 2.76, "band_gap_eV": 0.15, "gap_is_direct": false, "least_direct_gap_eV": 0.37, "density_g_per_cm3": 6.65, "volume_Å3_per_atom": 23.34, "magnetic_order": "none", "dimensions_of_bonding": 3, "is_polar": false, "nearest_neighbours_Å": {"Se–Se": 2.45, "Ag–Se": 2.54}, "neighbours": {"Ag1": "3 Se (1 at 2.54, 1 at 2.55 and 1 at 3.33 Å, the nearest two 164° apart) and 4 Ag at 2.93 to 3.09 Å [3 more Se at 3.63 to 3.73 Å]", "Ag2": "5 Se at 2.58 to 3.28 Å and 2 Ag at 2.93 and 3.05 Å [1 more Se at 3.76 Å]", "Se1": "1 Se at 2.45 Å and 4 Ag (3 at 2.55 to 2.88 and 1 at 3.28 Å)", "Se2": "1 Se at 2.45 Å and 4 Ag (2 at 2.54 to 2.58, 1 at 2.94 and 1 at 3.33 Å)"}, "lowest_mixture_of_other_formulas": [{"formula": "AgSe2", "space_group": "Pnnm", "share_of_atoms": 0.5, "formation_energy_eV_per_atom": -0.088, "structure_is_by_analogy": true}, {"formula": "Ag2Se", "space_group": "P2_12_12_1", "share_of_atoms": 0.5, "formation_energy_eV_per_atom": -0.132, "structure_is_from": "the Materials Project"}], "energy_above_that_mixture_meV_per_atom": 51}, "notes_on_the_results": {"notes": ["DFT reaches this structure both by itself and after a learned potential has taken the relaxation's first steps. No distortion of lower symmetry was looked for, except any that an order of spins or orbitals brings, so the crystal may be unstable against one.", "With a gap as narrow as this crystal's, r²SCAN can put the wrong valley lowest, as it does in Ge.", "Through its 3 Se, Ag1 shares an edge with 1 Ag, and corners with 7 Ag (Ag–Se–Ag 59 to 162°). Through its 5 Se, Ag2 shares edges with 4 Ag, and corners with 7 Ag (Ag–Se–Ag 59 to 162°).", "Another structure of this formula, one built by analogy with a form of AgTe, in space group Pnma, lies 17 meV per atom below the crystal. That structure has a formation energy of −0.077 eV per atom and 22.4 Å³ per atom, and is listed with 32 atoms in its primitive cell. On its own mesh of k-points, that structure's gap is 0.4 eV in r²SCAN (a full calculation, which looks between those k-points, may find it up to 1 eV narrower, or closed).", "No moments survive from a start with parallel spins.", "The band gap is indirect, from a point near k = (0.12, 0.13, −0.38) to a point near k = (−0.37, 0.53, 0.34). The least direct gap lies at a point near k = (0.35, −0.53, 0.54). Here k is in the reciprocal axes of the conventional cell."]}, "run_times": {"relaxation_and_ground_state": ["The learned potential PET-MAD, first guess at the structure, which DFT may not use (8 atoms): 21 s on 4 vCPUs (AMD EPYC).", "r²SCAN single point, 4 runs (8 atoms): from 18 s (72 k-points, light settings) to 38 s (60 k-points, spin-polarised) on 4 vCPUs (Intel Xeon), summing to 1.9 min.", "r²SCAN single point, 3 runs (8 atoms): from 7 s (256 k-points) to 16 s (224 k-points) on 16 vCPUs, summing to 37 s.", "r²SCAN relaxation, 2 runs (8 atoms, 7 steps): 9 s (60 k-points) and 18 s (112 k-points) on 16 vCPUs (AMD EPYC).", "r²SCAN single point with band energies (8 atoms, 120 k-points, bands at 324 k-points): 13 s on 16 vCPUs (AMD EPYC).", "r²SCAN single point with band energies, 3 runs (8 atoms, 120 k-points): from 32 s (bands at 15 k-points) to 35 s (bands at 60 k-points) on 4 vCPUs (Intel Xeon), summing to 1.7 min.", "Together these used 36 vCPU-minutes."]}}